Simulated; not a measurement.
{"formula": "CaGe2O5", "space_group": "P-1", "property": "point defect", "of": {"defect": "O vacancy", "site": ["O", "2i", 0.068, 0.9299, 0.2459]}, "method": {"name": "DD-RSH-CAM supercell at one k-point, with the atoms held where r²SCAN left them after a search in PBEsol, and corrected for its size", "program": "VASP 6.6.1, with our DFT code for the band gap and the permittivities, and pydefect 0.10.1 for the correction", "known_error": "Seven anion vacancies' levels were 0.2 eV from measured ones on average."}, "notes": ["In our tests on nine oxides of Zn, Cd or main-group metals, DD-RSH-CAM's gap was always wider than the measured one, by 0.7 eV on average. So this gap may be too wide, and levels may lie nearer one edge or both than is given.", "The remaining notes are on the crystal's structure and ground state.", "The gap in r²SCAN is typically 20 to 30% too narrow, by our tests."], "caution": "Some of these results are doubtful; see the notes after them.", "structure": {"cell": {"a": 5.424, "b": 5.536, "c": 6.882, "alpha": 105.19, "beta": 101.96, "gamma": 106.73}, "sites": [["Ca", "2i", 0.3387, 0.6807, 0.2308], ["Ge", "1a", 0, 0, 0], ["Ge", "1b", 0, 0, 0.5], ["Ge", "2i", 0.3113, 0.6807, 0.7421], ["O", "2i", 0.068, 0.9299, 0.2459], ["O", "2i", 0.0787, 0.6851, 0.8849], ["O", "2i", 0.2597, 0.3571, 0.5812], ["O", "2i", 0.3, 0.8867, 0.589], ["O", "2i", 0.3777, 0.2346, 0.0656]], "relaxed_in": "r²SCAN", "starting_structure": "a measured one from the Crystallography Open Database"}, "values": {"host_band_gap_eV": 6.35, "stable_charges": [2, 0, -2], "further_charges_may_be_stable": true, "transition_levels": [{"charges": "+2/0", "above_valence_band_eV": 4.49, "below_conduction_band_eV": 1.87}, {"charges": "0/-2", "above_valence_band_eV": 5.41, "below_conduction_band_eV": 0.94}]}, "ground_state": {"method": "r²SCAN", "program": "our DFT code", "energy_above_hull_meV_per_atom": 0, "magnetic_order": "none"}, "notes_on_the_results": {"notes": ["Charges from +2 to −2 were calculated, in a supercell of 80 atoms whose images lie 9.9 Å apart. There, at one mean-value k-point, away from Γ, VASP relaxed 15 defect structures with PBEsol, and then, with r²SCAN, the best at each charge that the defect held. A relaxation stops, often at its first step in the second functional, once it is predicted to gain under 4 meV more in the first or 8 meV in the second, and that gain is counted. One that runs out of steps may have up to 50 meV left. The size correction (after Kumagai and Oba) uses a static permittivity of 10.7 to 12.1 by axis. Of three sites it is on the one that is lowest at a charge of +2, by 0.14 and 1.40 eV in PBEsol. Its other charges were started only there, and on another site its levels may differ. Of the five sites that O has, only three were calculated.", "VASP then ran DD-RSH-CAM on five of the defect's structures and on the perfect cell, with the atoms held. Those are the states that were stable in r²SCAN or might become so, and the hybrid hasn't tested any other charge. The valence-band top is the perfect cell's highest level, moved by r²SCAN's step from its k-point to the true top, and the gap of 6.4 eV is DD-RSH-CAM's by our DFT code. DD-RSH-CAM's share of exact exchange falls from 100% at short range to 28% at long range, which is the inverse of the crystal's electronic permittivity, and is half way between at 0.3 Å.", "As the Fermi level rises through the gap, the defect's charge seems to go from +2 to 0, then −2. (+2/0) lies 4.49 eV above the valence-band top and 1.87 eV below the conduction-band bottom. It takes more than one electron at once (negative U), and there the charge +1 lies 0.12 eV higher. (0/−2) lies 5.41 eV above the valence-band top and 0.94 eV below the conduction-band bottom. It takes more than one electron at once, but there the charge −1 lies 0.02 eV higher, so near that a negative U isn't shown.", "Counting from the valence-band top, the study from r²SCAN's energies, in HSE06's gap of 4.6 eV, has (+2/0) at 2.89 eV; (0/−1) at 4.17 eV; (−1/−2) at 4.24 eV. That puts (+2/0) 1.73 eV, (0/−1) 0.45 eV and (−1/−2) 0.38 eV below HSE06's conduction-band bottom.", "At a charge of +2, its 2 nearest Ge (at first 1.82 Å away) move about 0.25 Å outwards. At a charge of 0, its 2 nearest Ge (at first 1.82 Å away) move about 0.15 Å inwards. At a charge of −2, its 2 nearest Ge (at first 1.82 Å away) move about 0.1 Å inwards.", "At a charge of −1, DD-RSH-CAM leaves a force of 0.9 eV/Å, net of any in the perfect cell, on an atom of a localised state that misses being stable by 0.02 eV, so that state might gain up to some tenths of an eV by relaxing.", "The study in r²SCAN has these doubts, which the hybrid hasn't tested. A separate search, for the crystal's neutral vacancies, which our DFT code relaxed from a learned potential's guesses, found this defect lower, with a formation energy at the valence-band top of 1.05 eV at a charge of 0, though perhaps on another site. So a stable charge or a level may be missing or wrong here.", "Another form of this crystal is 2 meV per atom lower, so this one may be unstable to a distortion that this supercell can't hold."]}, "run_times": {"this_property": ["Our DFT code, r²SCAN DFPT permittivity and Born charges with their ground state (16 atoms, 60 k-points, 60-point k-mesh for the density and further k-points of its own for the field's response): 22 s on 16 vCPUs (AMD EPYC).", "Our DFT code, RPA@r²SCAN dielectric matrix at one q-point with its ground state (16 atoms, 4 k-points, 758 empty bands, 150 eV screening cutoff): 13 s on 16 vCPUs (AMD EPYC).", "Our DFT code, DD-RSH-CAM single point (16 atoms, 36 k-points): 45 s on 16 vCPUs (AMD EPYC).", "Our DFT code, DD-RSH-CAM's screened stand-in single point with band energies (16 atoms, 36 k-points, bands at 1 k-point): 61 s on 16 vCPUs (AMD EPYC).", "Our DFT code, r²SCAN single point (16 atoms, 60 k-points): 7 s on 4 vCPUs (AMD EPYC).", "Our DFT code, HSE06 single point with band energies (16 atoms, 36 k-points, bands at 1 k-point): 27 s on 16 vCPUs (AMD EPYC).", "Our DFT code, r²SCAN single point with band energies (16 atoms, 120 k-points, bands at 4 k-points): 8 s on 16 vCPUs (AMD EPYC).", "Our DFT code, r²SCAN DFPT Γ-point phonons, permittivity and Born charges with their ground state (16 atoms, 60 k-points, 60-point k-mesh for the density and further k-points of its own for the field's response): 38 s on 16 vCPUs (AMD EPYC).", "pydefect, finite-size charge corrections, 20 runs: 2 to 3 s each on 4 vCPUs, summing to 44 s.", "Its runs, timed or not, include those on the perfect crystal, and the semilocal search for the defect's structures."]}}